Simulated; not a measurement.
{"formula": "LaNiRhIn", "space_group": "Pmma", "property": "electric field gradients and quadrupole couplings", "method": {"name": "r²SCAN", "program": "our DFT code", "known_error": "In our tests on 74 crystals, 83 quadrupole couplings of various elements lay typically 10% from the measured ones, and within 25% four times in five, though small ones can be far off."}, "notes": ["The gradients are for atoms at rest. Vzz is the tensor's principal value of largest size. A coupling is the size of eQVzz/h, for the isotope's tabulated quadrupole moment Q (Stone, IAEA, INDC(NDS)-0833, 2021).", "Spin–orbit coupling is left out, which can move the gradients at and beside In. In our tests it moved some heavy elements' by next to nothing, and Bi's in Bi₂Se₃ by over half.", "The gradient at Ni is less sure than the known error says. In our repeats of gradients over 0.3 × 10²¹ V/m² that passed our other checks, our DFT code's and VASP's sizes differed by over a quarter at 17 of 48 sites of Ni and 12 of 44 of Ir, against 4% of all others."], "caution": "Some of these results are doubtful; see the notes after them.", "structure": {"cell": {"a": 5.508, "b": 4.145, "c": 7.124}, "sites": [["La", "2e", 0.25, 0, 0.2589], ["Ni", "2e", 0.25, 0, 0.8747], ["Rh", "2b", 0, 0.5, 0], ["In", "2f", 0.25, 0.5, 0.6534]], "relaxed_in": "r²SCAN", "starting_structure": "a calculated one, made by putting other elements into a structure from the Materials Project or the Crystallography Open Database and relaxing it with the learned potential PET-OMat"}, "values": {"sites": {"La": {"Vzz_1e21_V_per_m2": -3.05, "asymmetry": 0.21, "isotope": "139La", "quadrupole_coupling_size_MHz": 15.2, "highest_NQR_line_MHz": 3.24}, "Ni": {"Vzz_1e21_V_per_m2": -3.67, "asymmetry": 0.18, "isotope": "61Ni", "quadrupole_coupling_size_MHz": 14.4, "highest_NQR_line_MHz": 7.22}, "Rh": {"Vzz_1e21_V_per_m2": -8.61, "asymmetry": 0.68}, "In": {"Vzz_1e21_V_per_m2": 9.83, "asymmetry": 0.45, "Vzz_axis": "along a", "isotope": "115In", "quadrupole_coupling_size_MHz": 183, "highest_NQR_line_MHz": 30.1}}}, "ground_state": {"method": "r²SCAN", "program": "our DFT code", "energy_above_hull_meV_per_atom": 32, "magnetic_order": "none"}, "notes_on_the_results": {"notes": ["By Löwdin's projections, In's p orbital along the axis of Vzz holds 0.69 electrons, and the two across it 0.79 each on average. These counts move charge from anions to cations, so they compare only between sites with like neighbours, and to about 0.03 electron. In our tests an imbalance of under 0.2 electron followed the gradient poorly.", "At La, Ni and Rh, a coarser mesh of k-points may change the gradient by up to a quarter, or by 0.04 × 10²¹ V/m² where it is small."]}, "run_times": {"this_property": ["Our DFT code, r²SCAN single point with electric field gradients, 2 runs (8 atoms): 23 s (1,134 k-points) and 30 s (2,464 k-points) on 16 vCPUs (AMD EPYC).", "Our DFT code, r²SCAN single point (8 atoms, 540 k-points): 48 s on 4 vCPUs (AMD EPYC).", "Together these used 17 vCPU-minutes."]}}